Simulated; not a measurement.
{"formula": "Mg2GaPN4", "space_group": "Pmn2_1", "property": "point defect", "of": {"defect": "interstitial H"}, "method": {"name": "r²SCAN supercell at one k-point, searched from several starting structures in PBEsol, corrected for its size, and set against HSE06's band edges", "program": "VASP 6.6.1, with our DFT code for the band edges and the permittivity, and pydefect 0.10.1 for the correction", "known_error": "Hydrogen's levels were 0.07 eV from measured ones on average in eight semiconductors, though in wide gaps it came out deep where a shallow state is also seen; formation energies were 0.5 eV off for Schottky and Frenkel pairs, nearly all in halides, and a like calculation of neutral oxygen vacancies was 0.8 eV off."}, "notes": ["Charges from +1 to −1 were calculated, in a supercell of 64 atoms whose images lie 9.8 Å apart. There, at one mean-value k-point, away from Γ, VASP relaxed eleven defect structures with PBEsol, and then, with r²SCAN, the best at each charge that the defect held. A relaxation stops, often at its first step in the second functional, once it is predicted to gain under 4 meV more in the first or 8 meV in the second, and that gain is counted. One that runs out of steps may have up to 50 meV left. The size correction (after Kumagai and Oba) uses a static permittivity of 7.3 to 9.7 by axis.", "Only its likeliest places were calculated, so a lower one may have been missed. Only the nearest neighbours are listed, so longer bonds may be left out. HSE06 often makes so wide a gap too narrow, by a few tenths of an eV or, in the widest, by over 2 eV, so levels may lie further from one edge or both than is given, and one just inside the true gap may be missed. The edges' error also passes into the formation energies of charged states, and of those with a shallow or localised carrier.", "The remaining notes are on the crystal's structure and ground state.", "The gap in r²SCAN is typically 20 to 30% too narrow, by our tests."], "caution": "Some of these results are doubtful; see the notes after them.", "structure": {"cell": {"a": 6.144, "b": 5.633, "c": 5.075}, "sites": [["Mg", "4b", 0.2479, 0.171, 0], ["Ga", "2a", 0, 0.3542, 0.4933], ["P", "2a", 0, 0.6644, 0.9904], ["N", "2a", 0, 0.3924, 0.1112], ["N", "2a", 0, 0.6553, 0.667], ["N", "4b", 0.2226, 0.8126, 0.089]], "relaxed_in": "r²SCAN", "starting_structure": "a calculated one from the Alexandria database"}, "values": {"host_band_gap_eV": 4.05, "stable_charges": [1, -1], "transition_levels": [{"charges": "+1/-1", "above_valence_band_eV": 2.75, "below_conduction_band_eV": 1.3}], "formation_energy_with_fermi_level_at_valence_band_top_eV": {"+1": -0.52, "-1": 4.97}, "formation_energy_with_fermi_level_in_mid_gap_eV": 1.51, "growth_for_these_energies": {"favours_the_defect": "most", "chemical_potentials_from_elements_at_0_K_eV": {"H": -0.71}, "in_equilibrium_with": ["H₂ gas at 1000 K and 1 bar"]}}, "ground_state": {"method": "r²SCAN", "program": "our DFT code", "energy_above_hull_meV_per_atom": 34, "magnetic_order": "none"}, "notes_on_the_results": {"notes": ["Aligned by the mean electrostatic potential, HSE06's valence-band top lies 0.68 eV below r²SCAN's, and its conduction-band bottom 0.24 eV above r²SCAN's, whose gap is 3.13 eV with the supercell's settings. Unless it is said below, a deep level stays put while those edges move, so its depth changes by that edge's shift.", "The level (+1/−1) takes more than one electron at once (negative U), and there the charge 0 lies 0.90 eV higher with its electron self-trapped (and its self-interaction taken out).", "At a charge of +1, it has 1 N at 1.06 Å. At a charge of −1, it has 1 Ga at 1.86 Å, 4 Mg at 1.90 to 2.41 Å and 2 N at 2.19 Å.", "These further numbers aren't settled. The distortion that traps the electron costs 1.36 eV, so that its light would peak at 2.29 eV.", "With the Fermi level at the valence-band top, the formation energy is 3.13 eV at a charge of 0. By these runs that charge is never stable.", "H₂ is taken as no richer than at 1000 K and 1 bar, and all else is at 0 K. With the Fermi level less than 0.52 eV above the valence-band top its energy is below zero, so it would form until it had pushed the Fermi level back."]}, "run_times": {"this_property": ["Our DFT code, r²SCAN single point (16 atoms, 54 k-points): 19 s on 4 vCPUs (Intel Xeon Platinum 8375C).", "Our DFT code, HSE06 single point with band energies (16 atoms, 36 k-points, bands at 1 k-point): 40 s on 16 vCPUs (AMD EPYC).", "Our DFT code, r²SCAN single point with band energies (16 atoms, 108 k-points, bands at 4 k-points): 10 s on 4 vCPUs (Intel Xeon 6975P-C).", "Our DFT code, r²SCAN DFPT Γ-point phonons, permittivity and Born charges with their ground state (16 atoms, 54 k-points, further k-points of its own for the field's response): 47 s on 16 vCPUs (AMD EPYC).", "pydefect, finite-size charge corrections, 17 runs: 2 to 3 s each on 4 vCPUs (AMD EPYC), summing to 41 s.", "Its runs, timed or not, include those on the perfect crystal, and any on an element, but not those behind its hull of competing phases."]}}